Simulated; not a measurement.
{"formula": "HgZnS2", "space_group": "Pmn2_1", "property": "point defect", "of": {"defect": "interstitial Hg"}, "method": {"name": "r²SCAN supercell at one k-point, searched from several starting structures in PBEsol, corrected for its size, and set against HSE06's band edges", "program": "VASP 6.6.1, with our DFT code for the band edges and the permittivity, and pydefect 0.10.1 for the correction"}, "notes": ["Charges from +2 to 0 were calculated, in a supercell of 48 atoms whose images lie 9.6 Å apart. There, at one mean-value k-point, away from Γ, VASP relaxed seven defect structures with PBEsol, and then, with r²SCAN, the best at each charge that the defect held. A relaxation stops, often at its first step in the second functional, once it is predicted to gain under 4 meV more in the first or 8 meV in the second, and that gain is counted. One that runs out of steps may have up to 50 meV left. The size correction (after Kumagai and Oba) uses a static permittivity of 12.1 to 14.9 by axis.", "Only its likeliest places were calculated, so a lower one may have been missed. Only the nearest neighbours are listed, so longer bonds may be left out."], "caution": "Some of these results are doubtful; see the notes after them.", "values": {"host_band_gap_eV": 1.49, "stable_charges": [2, 0], "further_charges_may_be_stable": true, "transition_levels": [{"charges": "+2/0", "above_valence_band_eV": 1.31, "below_conduction_band_eV": 0.18}], "formation_energy_with_fermi_level_at_valence_band_top_eV": {"+2": -0.06, "0": 2.57}, "formation_energy_with_fermi_level_in_mid_gap_eV": 1.44, "growth_for_these_energies": {"favours_the_defect": "most", "chemical_potentials_from_elements_at_0_K_eV": {"Hg": 0.0}, "in_equilibrium_with": ["the phases into which the crystal would decompose, in its place", "elemental Hg"]}, "opposite_growth": {"chemical_potentials_from_elements_at_0_K_eV": {"Hg": -0.48}, "in_equilibrium_with": ["the phases into which the crystal would decompose, in its place", "elemental S", "solid HgS from the Materials Project"], "adds_to_formation_energy_eV": 0.48}}, "structure": {"cell": {"a": 3.957, "b": 7.012, "c": 6.495}, "sites": [["Hg", "2a", 0, 0.1002, 0], ["Zn", "2a", 0, 0.4212, 0.4962], ["S", "2a", 0, 0.1066, 0.6062], ["S", "2a", 0, 0.4409, 0.1331]], "relaxed_in": "r²SCAN", "starting_structure": "a calculated one from the Alexandria database"}, "ground_state": {"method": "r²SCAN", "program": "our DFT code", "energy_above_hull_meV_per_atom": 39, "magnetic_order": "none"}, "notes_on_the_results": {"notes": ["Aligned by the mean electrostatic potential, HSE06's valence-band top lies 0.37 eV below r²SCAN's, and its conduction-band bottom 0.24 eV above r²SCAN's, whose gap is 0.89 eV with the supercell's settings. These values leave out spin–orbit coupling, which hardly changes the ground state's gap. Unless it is said below, a deep level stays put while those edges move, so its depth changes by that edge's shift.", "The level (+2/0) takes more than one electron at once, but there the charge +1 lies 0.05 eV higher with its electron self-trapped (and its self-interaction taken out), so near that a negative U isn't shown.", "At a charge of +2, it has 2 S at 2.32 Å, and one Hg atom has moved 1.2 Å away from it. At a charge of 0, it has 3 Zn at 2.80 to 3.01 Å, 6 S at 2.89 to 3.19 Å and 3 Hg at 2.91 to 2.95 Å.", "These energies put the crystal 39 meV per atom above its competing phases of other formulas, so it is taken as level with them, which narrows the chemical potentials' range or fixes them.", "No run was made at a negative charge, since the search stops where PBEsol shows no level of the defect's own for more electrons, so such a state isn't ruled out.", "These further numbers aren't settled. The distortion that traps the electron costs 0.72 eV, so that its light would peak at 0.64 eV.", "With the Fermi level at the valence-band top, the formation energy is 1.30 eV at a charge of +1. By these runs that charge is never stable.", "With the Fermi level less than 0.03 eV above the valence-band top its energy is below zero, so it would form until it had pushed the Fermi level back.", "The remaining notes are on the crystal's structure and ground state.", "Another structure of this formula, one built by analogy in space group P-4m2, lies 5 meV per atom below the crystal.", "Without spin–orbit coupling, a narrow gap in r²SCAN of a compound of Sb, Te, Hg or Tl can be too wide as well as too narrow."], "on_the_method": {"known_error": "This sort of defect wasn't checked systematically, but donors' levels deeper than 0.1 eV were 0.4 eV from measured ones on average, and anion vacancies' 0.6 eV; formation energies were 0.5 eV off for Schottky and Frenkel pairs, nearly all in halides, and a like calculation of neutral oxygen vacancies was 0.8 eV off."}}, "run_times": {"this_property": ["Our DFT code, r²SCAN single point (8 atoms, 54 k-points): 9 s on 4 vCPUs (Intel Xeon).", "Our DFT code, HSE06 single point (8 atoms, 108 k-points): 96 s on 16 vCPUs (Intel Xeon).", "Our DFT code, r²SCAN single point with band energies (8 atoms, 108 k-points, bands at 4 k-points): 12 s on 4 vCPUs (Intel Xeon).", "Our DFT code, r²SCAN DFPT Γ-point phonons, permittivity and Born charges with their ground state (8 atoms, 128 k-points, further k-points of its own for the field's response): 47 s on 16 vCPUs (Intel Xeon).", "pydefect, finite-size charge corrections, 11 runs: 2 s each on 4 vCPUs (Intel Xeon), summing to 22 s.", "Its runs, timed or not, include those on the perfect crystal, and any on an element, but not those behind its hull of competing phases."]}}